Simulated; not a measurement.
{"formula": "C6H14AgClN2O4", "space_group": "P2_1/m", "property": "electric field gradients and quadrupole couplings", "method": {"name": "r²SCAN+rVV10", "program": "dft", "known_error": "In our tests on 74 crystals, 83 quadrupole couplings of various elements lay typically 10% from the measured ones, and within 25% four times in five, though small ones can be far off."}, "notes": ["The gradients are for atoms at rest. Vzz is the tensor's principal value of largest size. A coupling is the size of eQVzz/h, for the isotope's tabulated quadrupole moment Q (Stone, IAEA, INDC(NDS)-0833, 2021). A site's number counts its element's sites in the structure's order.", "Our tests had no ²H, and no ¹⁴N in a molecule. Where water or a CH₃, NH₃ or NH₄ group turns, a measured coupling is an average, and can be far smaller.", "The remaining notes are on the crystal's structure and ground state.", "r²SCAN+rVV10 puts Cu's and Ag's filled d levels too high, so such a compound's gap is typically 0.6 to 1.1 eV too narrow, and can close."], "caution": "Some of these results are doubtful; see the notes after them.", "values": {"sites": {"Ag": {"Vzz_1e21_V_per_m2": -25.4, "asymmetry": 0.22}, "C1": {"Vzz_1e21_V_per_m2": -0.78, "asymmetry": 0.16}, "C2": {"Vzz_1e21_V_per_m2": 0.53, "asymmetry": 0.8}, "C3": {"Vzz_1e21_V_per_m2": 2.79, "asymmetry": 0.08}, "C4": {"Vzz_1e21_V_per_m2": -0.5, "asymmetry": 0.85}, "O1": {"Vzz_1e21_V_per_m2": 19.6, "asymmetry": 0.02, "isotope": "17O", "quadrupole_coupling_size_MHz": 12.1, "highest_NQR_line_MHz": 3.64}, "O2": {"Vzz_1e21_V_per_m2": 19.9, "asymmetry": 0.01, "isotope": "17O", "quadrupole_coupling_size_MHz": 12.3, "highest_NQR_line_MHz": 3.7}, "O3": {"Vzz_1e21_V_per_m2": 19.6, "asymmetry": 0.01, "isotope": "17O", "quadrupole_coupling_size_MHz": 12.1, "highest_NQR_line_MHz": 3.64}, "N": {"Vzz_1e21_V_per_m2": -5.37, "asymmetry": 0.35, "isotope": "14N", "quadrupole_coupling_size_MHz": 2.65, "highest_NQR_line_MHz": 2.22}, "H1": {"Vzz_1e21_V_per_m2": 2.77, "asymmetry": 0.02, "isotope": "2H", "quadrupole_coupling_size_MHz": 0.192, "highest_NQR_line_MHz": 0.144}, "H2": {"Vzz_1e21_V_per_m2": 2.6, "asymmetry": 0.04, "isotope": "2H", "quadrupole_coupling_size_MHz": 0.18, "highest_NQR_line_MHz": 0.137}, "H3": {"Vzz_1e21_V_per_m2": 2.76, "asymmetry": 0.03, "isotope": "2H", "quadrupole_coupling_size_MHz": 0.191, "highest_NQR_line_MHz": 0.144}, "H4": {"Vzz_1e21_V_per_m2": 2.69, "asymmetry": 0.0, "isotope": "2H", "quadrupole_coupling_size_MHz": 0.186, "highest_NQR_line_MHz": 0.14}, "H5": {"Vzz_1e21_V_per_m2": 3.34, "asymmetry": 0.09, "isotope": "2H", "quadrupole_coupling_size_MHz": 0.231, "highest_NQR_line_MHz": 0.178}, "H6": {"Vzz_1e21_V_per_m2": 3.33, "asymmetry": 0.09, "isotope": "2H", "quadrupole_coupling_size_MHz": 0.23, "highest_NQR_line_MHz": 0.178}, "H7": {"Vzz_1e21_V_per_m2": 2.73, "asymmetry": 0.03, "isotope": "2H", "quadrupole_coupling_size_MHz": 0.189, "highest_NQR_line_MHz": 0.143}, "H8": {"Vzz_1e21_V_per_m2": 2.68, "asymmetry": 0.02, "isotope": "2H", "quadrupole_coupling_size_MHz": 0.185, "highest_NQR_line_MHz": 0.14}, "H9": {"Vzz_1e21_V_per_m2": 2.62, "asymmetry": 0.05, "isotope": "2H", "quadrupole_coupling_size_MHz": 0.181, "highest_NQR_line_MHz": 0.138}, "Cl": {"Vzz_1e21_V_per_m2": 0.59, "asymmetry": 0.25, "Vzz_axis": "towards a neighbouring O", "isotope": "35Cl", "quadrupole_coupling_size_MHz": 1.17, "highest_NQR_line_MHz": 0.591}}}, "structure": {"cell": {"a": 6.211, "b": 9.758, "c": 8.314, "beta": 107.01}, "sites": [["Ag", "2a", 0, 0, 0], ["C", "2e", 0.2537, 0.25, 0.2554], ["C", "2e", 0.6882, 0.25, 0.1935], ["C", "4f", 0.3947, 0.1204, 0.2828], ["C", "4f", 0.4544, 0.6205, 0.8316], ["O", "2e", 0.0982, 0.25, 0.8217], ["O", "2e", 0.4313, 0.25, 0.7361], ["O", "4f", 0.1084, 0.1281, 0.5782], ["N", "4f", 0.2416, 0.0002, 0.2455], ["H", "2e", 0.1428, 0.25, 0.3351], ["H", "2e", 0.148, 0.25, 0.1238], ["H", "2e", 0.7882, 0.25, 0.1049], ["H", "2e", 0.8068, 0.25, 0.3202], ["H", "4f", 0.1535, 0.5062, 0.3314], ["H", "4f", 0.3352, 0.5872, 0.2577], ["H", "4f", 0.3464, 0.5297, 0.8078], ["H", "4f", 0.438, 0.1157, 0.038], ["H", "4f", 0.4991, 0.115, 0.4147], ["Cl", "2e", 0.1858, 0.25, 0.678]], "relaxed_in": "r²SCAN+rVV10", "starting_structure": "a measured one from the Crystallography Open Database"}, "ground_state": {"method": "r²SCAN+rVV10", "program": "dft", "energy_above_hull_meV_per_atom": 445, "magnetic_order": "none"}, "notes_on_the_results": {"notes": ["By Löwdin's projections, Cl's p orbital along the axis of Vzz holds 1.01 electrons, and the two across it 1.01 each on average. These counts move charge from anions to cations, so they compare only between sites with like neighbours, and to about 0.03 electron. In our tests an imbalance of under 0.2 electron followed the gradient poorly.", "Where the asymmetry is near 1, Vzz's sign and axis say little.", "The remaining notes are on the crystal's structure and ground state.", "Its volume ends 5% smaller than in the measured structure from which it began. The calculation leaves out thermal and zero-point expansion."]}, "run_times": {"this_property": ["r²SCAN+rVV10 single point with electric field gradients (56 atoms, 80 k-points): 17 s on 16 vCPUs (AMD EPYC).", "r²SCAN+rVV10 single point (56 atoms, 80 k-points): 29 s on 16 vCPUs (AMD EPYC).", "Together these used 12 vCPU-minutes."]}}